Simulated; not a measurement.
{"material": "amorphous Si₆₉Al₁₃Zr₁₂B₆ oxynitride with 39% N", "family": "silicate glasses and oxynitrides", "design": {"base": "Si", "second": "Zr", "second_percent": 12, "third": "Al", "third_percent": 13, "fourth": "B", "fourth_percent": 6, "nitrogen": 39}, "nominal_atomic_percent": {"Al": 5.01, "B": 2.31, "N": 23.97, "O": 37.49, "Si": 26.6, "Zr": 4.63}, "method": "One cell of this glass, which learned potentials quenched from the melt and DFT then relaxed. One cell's values scatter about the glass's. Springs kept the hot anions from pairing. So fast a quench leaves more disorder than a real glass has, and the composition may really crystallise or unmix. VASP then calculated the cells in r²SCAN+rVV10 at one k-point, without spin. A cell counts as relaxed if no force is over 0.15 eV/Å. A learned potential proposes how the ions follow a strain or a field, and directions in which it slides are pinned. That can leave one cell's modulus a fifth too high. The moduli are Voigt's averages, an upper bound. Neighbours are counted within 1.32 times the cation's usual distance to its three nearest anions, and their means are over the cations. The mean bond length averages each kind of bond's median. The formation energy is from the elements' crystals and molecules, whose runs had their own cutoff and k-meshes, with no correction. The electrons' responses are plain r²SCAN's. The spectrum is of independent electrons on a finer mesh, with the empty bands raised by HSE06's shift. Tauc's line is fitted where α is 30,000 to 200,000 per cm, and no gap is given where it ends well below the cells' lowest transitions. The index is at 633 nm, from ε∞ in a finite field, with that spectrum's dispersion.", "check_against_measurements": {"summary": "Against measurements on dense films and bulk glasses of oxides and oxynitrides, this method's mean error, and its root-mean-square error in a change, were: density 1% low and 5% (45 cases); Young's modulus 18% low and 21% (29 cases); index 1% high and 3% (34 cases); dielectric constant κ 3% low and 37% (76 cases); Tauc gap 13% low and 23% (31 cases, and 1 with no value). Over amorphous materials of all sorts, they were 1% high and 2% for 50 bond lengths, and 1% high and 13% for 53 coordination numbers. No formation energy or thermal conductivity was compared.", "properties": {"density": {"bar": "met", "least_change_taken_as_resolved": "12%"}, "Young's modulus": {"bar": "missed, with an error in a change of 21% (23% among films), against a bar of 11% and 64% for predicting no change", "least_change_taken_as_resolved": "26%"}, "refractive index": {"bar": "missed, with an error in a change of 4.1% among films, against a bar of 3.5% and 19% for predicting no change", "least_change_taken_as_resolved": "7%"}, "dielectric constant κ": {"bar": "missed, with an error in a change of 37% (45% among films), against a bar of 15% and 90% for predicting no change", "least_change_taken_as_resolved": "45%"}, "Tauc gap": {"bar": "missed, with an error in a change of 23%, against a bar of 9% and 39% for predicting no change", "least_change_taken_as_resolved": "26%"}, "mean bond length": {"bar": "missed, with an error in a change of 2.7% among films, against a bar of 2% and 22% for predicting no change", "least_change_taken_as_resolved": "4%"}, "mean coordination number": {"bar": "missed, with an error in a change of 13% (15% among films), against a bar of 10% and 69% for predicting no change", "least_change_taken_as_resolved": "17%"}}}, "atoms_in_the_cell": {"Al": 5, "B": 2, "N": 23, "O": 36, "Si": 25, "Zr": 5}, "density_g_per_cm3": 3.012, "youngs_modulus_gpa": 115.019, "mean_coordination": 4.135, "mean_bond_length_angstrom": 1.761, "formation_energy_ev_per_atom": -2.233, "static_dielectric_constant": 7.318, "refractive_index": 1.809, "tauc_gap_ev": 3.796, "bulk_modulus_gpa": 95.867, "shear_modulus_gpa": 44.237, "electronic_dielectric_constant": 3.187, "hse06_gap_between_levels_at_gamma_ev": 4.051, "failures": [], "structure_from_the_learned_potential": {"cubic_cell_side_angstrom": 10.7, "positions_angstrom": {"Al": [[1.057, 7.758, 1.522], [3.386, 9.728, 2.888], [7.932, 8.45, 0.24], [9.041, 3.176, 10.283], [6.316, 1.259, 10.02]], "B": [[3.335, 3.156, 5.277], [5.725, 7.67, 9.308]], "N": [[6.395, 0.771, 5.982], [0.285, 4.902, 5.677], [1.95, 0.386, 10.233], [8.542, 10.002, 1.254], [10.029, 1.728, 5.469], [10.014, 0.079, 9.553], [9.741, 9.981, 3.962], [3.717, 2.936, 3.892], [8.885, 10.427, 6.85], [9.325, 4.621, 7.48], [1.97, 5.454, 3.436], [4.447, 0.056, 3.979], [0.766, 9.77, 5.696], [5.146, 8.255, 8.182], [10.415, 1.821, 0.708], [6.123, 4.962, 4.366], [4.83, 0.259, 10.644], [1.684, 8.905, 2.93], [2.165, 2.659, 6.019], [8.049, 6.62, 0.525], [3.159, 10.689, 6.888], [5.672, 6.304, 9.776], [10.649, 3.357, 3.284]], "O": [[6.722, 0.34, 8.516], [7.98, 1.678, 10.622], [3.386, 2.53, 0.082], [5.46, 2.062, 2.264], [8.41, 5.461, 2.938], [3.901, 4.944, 1.437], [7.077, 10.058, 3.595], [1.155, 1.463, 8.007], [10.417, 2.842, 9.155], [3.34, 8.738, 10.217], [5.558, 9.104, 5.668], [3.463, 4.387, 9.149], [8.029, 2.375, 7.678], [10.347, 6.852, 1.942], [7.785, 4.346, 9.544], [6.501, 4.519, 1.109], [8.303, 3.547, 4.652], [8.662, 1.453, 3.038], [2.974, 6.739, 8.356], [4.218, 3.862, 6.065], [10.102, 7.313, 7.081], [3.101, 0.744, 2.025], [0.776, 8.59, 0.015], [6.103, 8.602, 10.438], [2.132, 6.475, 0.896], [8.387, 8.519, 9.282], [4.782, 6.32, 6.303], [4.431, 8.861, 1.803], [1.376, 9.178, 8.273], [3.832, 1.967, 8.194], [9.601, 4.334, 0.923], [5.709, 2.828, 9.631], [6.524, 4.542, 7.098], [8.48, 6.13, 5.404], [2.952, 8.167, 6.296], [1.473, 3.932, 1.166]], "Si": [[3.307, 0.973, 0.375], [9.747, 5.874, 6.433], [8.462, 10.509, 2.911], [2.609, 1.548, 7.202], [4.71, 9.327, 0.302], [7.813, 5.082, 4.371], [7.834, 4.008, 7.841], [5.427, 4.904, 5.926], [7.601, 0.866, 7.159], [9.379, 2.481, 4.105], [0.829, 4.583, 4.165], [9.126, 5.898, 1.587], [0.485, 1.327, 9.623], [5.943, 10.376, 4.729], [0.585, 9.348, 4.057], [9.235, 0.553, 0.272], [2.34, 5.133, 1.88], [4.144, 2.982, 9.407], [1.847, 9.424, 9.872], [9.954, 0.046, 5.585], [3.996, 7.322, 7.243], [2.08, 9.44, 6.752], [4.208, 1.513, 3.17], [0.093, 3.23, 1.589], [6.926, 5.484, 10.596]], "Zr": [[3.586, 6.071, 10.067], [5.151, 10.196, 7.299], [0.111, 3.119, 6.922], [9.783, 9.044, 8.161], [5.288, 4.029, 2.644]]}}, "structure_relaxed_by_dft": {"cubic_cell_side_angstrom": 10.685, "positions_angstrom": {"Al": [[1.037, 7.762, 1.517], [3.399, 9.672, 2.884], [7.915, 8.427, 0.251], [9.048, 3.162, 10.286], [6.297, 1.279, 10.0]], "B": [[3.339, 3.126, 5.253], [5.738, 7.615, 9.278]], "N": [[6.379, 0.758, 5.976], [0.279, 4.906, 5.655], [1.955, 0.425, 10.201], [8.528, 9.978, 1.259], [10.014, 1.727, 5.456], [9.999, 0.081, 9.543], [9.728, 9.96, 3.956], [3.683, 2.91, 3.86], [8.87, 10.41, 6.851], [9.315, 4.631, 7.463], [1.986, 5.454, 3.435], [4.442, 0.025, 3.977], [0.78, 9.779, 5.677], [5.097, 8.182, 8.176], [10.385, 1.835, 0.7], [6.109, 4.952, 4.357], [4.824, 0.258, 10.611], [1.689, 8.881, 2.915], [2.149, 2.678, 5.999], [8.037, 6.596, 0.519], [3.179, 0.022, 6.908], [5.681, 6.251, 9.74], [10.646, 3.349, 3.279]], "O": [[6.703, 0.35, 8.504], [7.96, 1.673, 10.608], [3.446, 2.55, 0.169], [5.465, 2.027, 2.27], [8.402, 5.445, 2.936], [3.926, 4.987, 1.449], [7.066, 10.025, 3.597], [1.103, 1.422, 7.948], [10.436, 2.863, 9.146], [3.323, 8.743, 10.191], [5.57, 9.066, 5.687], [3.437, 4.449, 9.244], [8.04, 2.373, 7.665], [10.321, 6.862, 1.954], [7.802, 4.321, 9.536], [6.524, 4.464, 1.102], [8.298, 3.547, 4.653], [8.641, 1.448, 3.038], [2.893, 6.713, 8.302], [4.278, 3.746, 6.058], [10.114, 7.317, 7.057], [3.096, 0.703, 2.02], [0.766, 8.599, 0.01], [6.094, 8.573, 10.411], [2.115, 6.488, 0.9], [8.363, 8.503, 9.274], [4.702, 6.252, 6.266], [4.432, 8.815, 1.778], [1.371, 9.199, 8.256], [3.712, 2.038, 8.266], [9.605, 4.338, 0.926], [5.701, 2.85, 9.585], [6.526, 4.555, 7.097], [8.462, 6.136, 5.398], [2.953, 8.189, 6.271], [1.487, 3.942, 1.154]], "Si": [[3.311, 0.981, 0.382], [9.741, 5.877, 6.412], [8.446, 10.488, 2.911], [2.59, 1.577, 7.197], [4.713, 9.313, 0.286], [7.795, 5.079, 4.367], [7.833, 4.008, 7.833], [5.421, 4.861, 5.914], [7.588, 0.868, 7.141], [9.369, 2.482, 4.095], [0.841, 4.582, 4.155], [9.113, 5.89, 1.588], [0.483, 1.329, 9.588], [5.934, 10.343, 4.731], [0.597, 9.356, 4.039], [9.217, 0.546, 0.28], [2.358, 5.141, 1.872], [4.126, 3.04, 9.45], [1.831, 9.445, 9.853], [9.934, 0.05, 5.583], [3.948, 7.276, 7.207], [2.088, 9.464, 6.743], [4.201, 1.481, 3.168], [0.111, 3.234, 1.589], [6.925, 5.447, 10.576]], "Zr": [[3.571, 6.183, 10.045], [5.153, 10.143, 7.31], [0.095, 3.122, 6.918], [9.766, 9.031, 8.156], [5.288, 4.002, 2.625]]}}, "run_times": ["melt and quench on the learned potential PET-MAD-S 1.6 (with VASP's single points, to correct its pressure), 6 runs (96 to 104 atoms): 5,378 to 7,212 s each on 4 vCPUs (AMD EPYC).", "r²SCAN+rVV10 relaxation in VASP, 6 runs (96 to 104 atoms): 234 to 407 s each on 16 vCPUs (AMD EPYC, Intel Xeon).", "r²SCAN response to a field in VASP, 4 runs (96 to 104 atoms): 1,130 to 2,031 s each on 16 vCPUs (AMD EPYC, Intel Xeon).", "r²SCAN+rVV10 force constants in VASP, 4 runs (96 to 104 atoms): 490 to 779 s each on 16 vCPUs (AMD EPYC, Intel Xeon).", "r²SCAN+rVV10 elastic constants in VASP, 6 runs (96 to 104 atoms): 561 to 975 s each on 16 vCPUs (AMD EPYC, Intel Xeon).", "HSE06 levels in VASP, 4 runs (96 to 104 atoms): 82 to 185 s each on 16 vCPUs (AMD EPYC, Intel Xeon).", "r²SCAN optical spectrum in VASP, 4 runs (96 to 104 atoms): 423 to 619 s each on 16 vCPUs (AMD EPYC, Intel Xeon)."]}